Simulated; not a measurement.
{"formula": "Ba2NiBr6", "space_group": "P2_1/c", "property": "orbital make-up of the electronic states", "method": {"name": "r²SCAN+U+rVV10 (U = 2.4 eV on Ni), with Löwdin's projections of the states", "program": "our DFT code", "known_error": "In our tests on eleven compounds of Cr to Ni, VASP's U, which acts on other orbitals than our DFT code's, gave the d states 1 to 9 points more of the valence edge, in one made the lowest empty state another band's, and moved the d states' centre up by up to 0.4 eV and the anion's p down by up to 0.6 in the five where those were compared, while another choice of orbitals often changes a share by 10 to 60% of itself."}, "notes": ["Our DFT code projects the states on free atoms' orbitals, made orthogonal by Löwdin's method, and our own script averages over energy, so counts and shares are approximate.", "A shell's centre is the mean energy of the middle 80% of its filled states, over all its element's atoms, and its marks are the means around their 10% and 90% points. Its count includes its share of the bonds, so a formally empty shell has one too.", "Energies are from the valence-band top, and states are counted down to −12 eV, or −17 for Ba 5p and Br 4p. A shell may have gaps between its marks, so its centre is a mean and needn't be a level. Weight in a distant band can pull a mark far out, and the centre too.", "The U lowers the filled states of the shell that it acts on and raises the empty ones, so these figures depend on its size.", "The shares of the highest filled and the lowest empty state are means over any states that are degenerate with them. Those within 0.3 eV can differ, since a flatter band nearby can outweigh that state.", "The rest of the states lies in shells that aren't named, such as most elements' outer s, or in no orbital, as between the atoms. Most metals' empty p shells aren't projected on, so their neighbours' counts and shares take in part of that weight.", "The empty d shell of Ba is projected on for the shares, and not for the counts.", "The d shell of Ba is wide enough to take in part of the neighbours' states, so its weight in the filled states can be too high.", "These states are calculated without spin–orbit coupling, which would split Ba 5p and Br 4p.", "The remaining notes are on the crystal's structure and ground state.", "In our tests on five chlorides and bromides, the gap in r²SCAN with a U was up to 1.5 eV too narrow.", "r²SCAN+U+rVV10 can choose the wrong magnetic order, or give one to a crystal that really has none."], "values": {"filled_shells": {"Ba 5p": {"electrons_per_atom": 6.0, "centre_eV": -11.43, "lower_mark_eV": -11.8, "upper_mark_eV": -11.2}, "Ni 3d": {"electrons_per_atom": 8.3, "centre_eV": -3.24, "lower_mark_eV": -4.9, "upper_mark_eV": -1.4}, "Br 4p": {"electrons_per_atom": 5.7, "centre_eV": -1.48, "lower_mark_eV": -3.1, "upper_mark_eV": -0.4}}, "shares_within_0.3_eV_of_the_valence_band_top_percent": {"Br 4p": 91, "Ni 3d": 6, "Ba 5d": 1, "the rest": 1}, "shares_within_0.3_eV_of_the_conduction_band_bottom_percent": {"Ni 3d": 79, "Br 4p": 17, "Ba 5d": 1, "the rest": 2}, "shares_of_the_highest_filled_state_percent": {"Br 4p": 90, "Ni 3d": 7, "Ba 5d": 2, "the rest": 1}, "shares_of_the_lowest_empty_state_percent": {"Ni 3d": 81, "Br 4p": 14, "Ba 5d": 3, "the rest": 2}}, "structure": {"cell": {"a": 6.919, "b": 7.962, "c": 12.122, "beta": 123.86}, "sites": [["Ba", "4e", 0.2839, 0.0967, 0.744], ["Ni", "2a", 0, 0, 0], ["Br", "4e", 0.1679, 0.0101, 0.2472], ["Br", "4e", 0.2138, 0.7109, 0.0407], ["Br", "4e", 0.3493, 0.1713, 0.0396]], "relaxed_in": "r²SCAN+U+rVV10 (U = 2.4 eV on Ni)", "starting_structure": "a calculated one from the Alexandria database"}, "ground_state": {"method": "r²SCAN+U+rVV10", "program": "our DFT code", "energy_above_hull_meV_per_atom": 16, "magnetic_order": "antiferromagnetic"}, "notes_on_the_results": {"notes": ["The highest energy at which Ba 5p holds most of the states is −11.12 eV, and the next band begins 6.20 eV above that."]}, "run_times": {"this_property": ["Our DFT code, r²SCAN+U+rVV10 single point with density of states, 2 runs (18 atoms, 48 k-points, 336-point k-mesh for the density of states, spin-polarised): 4.5 to 4.8 min each on 16 vCPUs (Intel Xeon).", "Of these, the runs added for the analysis of the shells (methods run: r²SCAN+U+rVV10) used 73 vCPU-minutes.", "Of these, the runs added for the analysis of the band edges (methods run: r²SCAN+U+rVV10) used 77 vCPU-minutes.", "A calculation may also rest on runs that weren't added for it."]}}